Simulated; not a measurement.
{"material": "rutile TiO₂ with 1 Ba for Ti and 1 O vacancy in 12 formula units, in the lowest arrangement found, stress-free", "wanted": "its energy against competing phases", "series": ["rutile TiO₂ with 1 M for Ti and 1 O vacancy in 12 formula units, in the lowest arrangement found, stress-free: M changes", "rutile TiO₂ with n times 1 Ba for Ti and 1 O vacancy, in the lowest arrangement found, stress-free: the share changes"], "method": "Plane-wave PAW DFT in VASP 6.6.1 (a patched build, r10), at 0 K and without spin, in a neutral periodic cell, Ti₁₁BaO₂₃. It has a cutoff of 600 eV, mostly the GW potentials, a correction for Pulay stress, and 8 k-points, moved a quarter of a step off Γ. The learned potential PET-MAD relaxed all 8 distinct arrangements of the added and missing atoms. It then searched for distortions from 178 shaken starts, and PBEsol relaxed its lowest 2 minima and went on from the lowest. The arrangements had two searches, of which the second and longer favoured symmetric ones, and replaced the first only if PBEsol put it 3 meV per formula unit lower. Each functional relaxed the atoms and the lattice itself, and went on downhill wherever a vibration at Γ was unstable, alone or with a strain, whose stiffness was taken from the learned potential. So only distortions with this cell's period were tried. Each other phase has its own search and relaxations, in a cell and on a k-mesh of its own. The α-PbO₂-type cell had no test of its vibrations in DFT. HSE06's energies are for the r²SCAN+rVV10 structures, as PBEsol's on a fine k-mesh plus the hybrid's change from it on a coarse one.", "definitions": "A formula unit is that of the undoped host, TiO₂, with its share of any added or missing atoms. Energies have no zero-point or thermal part, and no surfaces. A cell's framework is the bonds of the cations on Ti's sites, up to 1.3 times each one's mean length. The cell counts as its phase while it keeps most of the ideal framework's bonds, gains few others, and keeps roughly its shape, so it may be tilted, distorted, or rebuilt around a dopant. Coordinations are Hoppe's effective ones.", "known_errors": ["Against measurements, where the first method is judged by marks that were set beforehand.", "The enthalpy from undoped rutile to anatase, brookite and α-PbO₂-type TiO₂, in r²SCAN+rVV10, PBEsol, the LDA and HSE06: 3 changes are off by 169%, 287%, 240% and 305% of their mean size (mark 50%); the sign is right in 0, 0, 0 and 0 of 3 (mark 100%). That misses.", "Every method here puts undoped anatase, brookite and α-PbO₂-type TiO₂ below rutile, though all three are measured to lie above it.", "In four cases, finer k-meshes moved these energies by up to 1.5 meV per formula unit (6% of that difference), and HSE06's by up to 4 meV (1% of that one).", "A doped cell is one arrangement, and not an average over them. So the arrangement, and the cell's shape, can decide the sign of a change, and of a trend with the share.", "The learned potential slightly favours polar forms. Of the first 135 cells that were searched again from another seed, two ended lower, by 1 and 4 meV per formula unit. "], "doubts": ["Some of these results are doubtful; see the notes after them."], "the anatase phase's energy over the rutile one's, in meV per formula unit": {"r²SCAN+rVV10": -125.7, "PBEsol": -162.3, "LDA": -141.9, "HSE06": -199.7, "methods_agree_on_the_sign": "yes"}, "the α-PbO₂-type phase's energy over the rutile one's, in meV per formula unit": {"r²SCAN+rVV10": -96.8, "PBEsol": -94.0, "LDA": -101.8, "HSE06": -88.8, "methods_agree_on_the_sign": "yes"}, "changes": {"from": "rutile TiO₂, stress-free", "the anatase phase's energy over the rutile one's, in meV per formula unit": {"r²SCAN+rVV10": -121.4, "PBEsol": -99.5, "LDA": -107.3, "HSE06": -108.4, "methods_agree_on_the_sign": "yes"}, "the α-PbO₂-type phase's energy over the rutile one's, in meV per formula unit": {"r²SCAN+rVV10": -70.2, "PBEsol": -71.6, "LDA": -73.3, "HSE06": -82.6, "methods_agree_on_the_sign": "yes"}}, "each_phase_in_r²SCAN+rVV10": {"rutile": {"space_group": "P1", "a_b_c_A": [4.73, 4.638, 2.958], "volume_per_formula_unit_A3": 32.4, "mean_bond_A_and_coordination": {"Ba": [2.55, 6.2], "Ti": [1.926, 5.1]}, "framework's_bonds": {"ideal": 69, "lost": 0, "new": 6}, "largest_shift_from_an_ideal_site_A": 1.33, "HSE06_gap_eV": 3.79}, "anatase": {"space_group": "P1", "a_b_c_A": [3.725, 3.506, 10.828], "volume_per_formula_unit_A3": 35.32, "mean_bond_A_and_coordination": {"Ti": [1.922, 5.3], "Ba": [2.659, 5.8]}, "framework's_bonds": {"ideal": 69, "lost": 2, "new": 6}, "largest_shift_from_an_ideal_site_A": 1.14, "HSE06_gap_eV": 4.21}, "α-PbO₂-type": {"space_group": "P1", "a_b_c_A": [4.782, 5.545, 4.872], "volume_per_formula_unit_A3": 32.21, "mean_bond_A_and_coordination": {"Ti": [1.915, 5.0], "Ba": [2.671, 8.0]}, "framework's_bonds": {"ideal": 69, "lost": 3, "new": 8}, "largest_shift_from_an_ideal_site_A": 0.9, "HSE06_gap_eV": 4.2}}, "notes_on_the_results": {"doubts": ["From some starts the learned potential relaxed the rutile cell into another structure, which it put about 94 meV per formula unit lower, so that cell is probably only metastable.", "The rutile cell is partly rebuilt, since its framework has 6 bonds that the ideal phase lacks.", "The anatase cell is partly rebuilt, since its framework has 6 bonds that the ideal phase lacks.", "From some starts the learned potential relaxed the α-PbO₂-type cell into another structure, which it put about 20 meV per formula unit lower, so that cell is probably only metastable.", "The α-PbO₂-type cell is partly rebuilt, since its framework has 8 bonds that the ideal phase lacks."]}, "run_times": ["a search with the learned potential PET-MAD, 3 runs (35 atoms): 197 to 361 s each on 16 vCPUs (AMD EPYC, Intel Xeon).", "a search with the learned potential PET-MAD, 3 runs (35 atoms): 317 to 469 s each on 32 vCPUs (AMD EPYC).", "PBEsol relaxation in VASP, 11 runs (35 atoms): 198 to 1,552 s each on 32 vCPUs (AMD EPYC, Intel Xeon).", "PBEsol forces on displaced atoms in VASP, 32 runs (35 atoms): 1,078 to 2,549 s each on 32 vCPUs (AMD EPYC, Intel Xeon).", "r²SCAN+rVV10 relaxation in VASP, 4 runs (35 atoms): 687 to 1,316 s each on 32 vCPUs (AMD EPYC).", "PBEsol permittivity and Born charges by perturbation theory in VASP, 3 runs (35 atoms): 910 to 1,879 s each on 32 vCPUs (AMD EPYC).", "r²SCAN+rVV10 forces on displaced atoms in VASP, 17 runs (35 atoms): 998 to 2,400 s each on 32 vCPUs (AMD EPYC, Intel Xeon).", "r²SCAN+rVV10 relaxation under constant forces in VASP, 4 runs (35 atoms): 537 to 2,302 s each on 32 vCPUs (AMD EPYC, Intel Xeon).", "r²SCAN+rVV10 levels on a fine mesh in VASP (35 atoms): 686 s on 32 vCPUs (AMD EPYC).", "PBEsol relaxation under constant forces in VASP, 3 runs (35 atoms): 230 to 1,245 s each on 32 vCPUs (AMD EPYC, Intel Xeon).", "PBEsol levels on a fine mesh in VASP, 4 runs (35 atoms): 290 to 484 s each on 32 vCPUs (AMD EPYC, Intel Xeon).", "LDA relaxation in VASP, 3 runs (35 atoms): 279 to 1,028 s each on 32 vCPUs (AMD EPYC, Intel Xeon).", "LDA forces on displaced atoms in VASP, 10 runs (35 atoms): 231 to 2,023 s each on 32 vCPUs (AMD EPYC, Intel Xeon).", "LDA permittivity and Born charges by perturbation theory in VASP (35 atoms): 1,056 s on 32 vCPUs (AMD EPYC).", "LDA relaxation under constant forces in VASP, 3 runs (35 atoms): 222 to 1,222 s each on 32 vCPUs (AMD EPYC, Intel Xeon).", "LDA levels on a fine mesh in VASP (35 atoms): 235 s on 32 vCPUs (Intel Xeon).", "HSE06 single point in VASP, 3 runs (35 atoms): 553 to 1,658 s each on 32 vCPUs (AMD EPYC, Intel Xeon).", "dielectric-dependent hybrid single point in VASP (35 atoms): 1,359 s on 32 vCPUs (AMD EPYC).", "a relaxation with the learned potential PET-MAD, 2 runs (35 atoms): 63 to 73 s each on 8 vCPUs (Intel Xeon)."]}